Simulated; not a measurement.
{"formula": "Ba2YTaO6", "space_group": "I4/m", "property": "point defect", "of": {"defect": "W on Ta's site"}, "method": {"name": "r²SCAN supercell at one k-point, searched from several starting structures in PBEsol, relaxed in VASP, given its energies by single points in our DFT code, corrected for its size, and set against HSE06's band edges", "program": "VASP 6.6.1 for the supercells' structures, with our DFT code for their energies, our DFT code for the band edges and the permittivity, and pydefect 0.10.1 for the correction", "known_error": "Twenty donors' levels were 0.15 eV from measured ones on average, but the seven deeper than 0.1 eV were 0.4 off and the worst 1.4; formation energies were 0.5 eV off for Schottky and Frenkel pairs, nearly all in halides, and a like calculation of neutral oxygen vacancies was 0.8 eV off. All those tests but the oxygen vacancies' had VASP's energies for the supercells, and not our DFT code's. The cells weren't relaxed again in our DFT code, which would usually change the energies only slightly. A capture's relaxation and emission peak are more sensitive to that."}, "notes": ["Charges from +1 to −3 were calculated, in a supercell of 60 atoms whose images lie 10.3 Å apart. There, at one mean-value k-point, away from Γ, VASP relaxed 18 defect structures with PBEsol, and then, with r²SCAN, the best at each charge that the defect held. A relaxation stops, often at its first step in the second functional, once it is predicted to gain under 4 meV more in the first or 8 meV in the second, and that gain is counted. One that runs out of steps may have up to 50 meV left. The size correction (after Kumagai and Oba) uses a static permittivity of 34 to 36 by axis.", "Spin–orbit coupling is left out, though it is strong in the 5d shell of W, so any level or spin that involves that shell is less sure.", "The remaining notes are on the crystal's structure and ground state.", "In a wide-gap oxide of Ti, V, Nb, Ta, Mo or W, the gap in r²SCAN is typically 0 to 15% below the measured edge of absorption, by our tests."], "caution": "Some of these results are doubtful; see the notes after them.", "structure": {"cell": {"a": 5.965, "c": 8.48}, "sites": [["Ba", "4d", 0, 0.5, 0.25], ["Y", "2a", 0, 0, 0], ["Ta", "2b", 0, 0, 0.5], ["O", "4e", 0, 0, 0.2645], ["O", "8h", 0.2394, 0.29, 0]], "relaxed_in": "r²SCAN", "starting_structure": "a calculated one from the Materials Project"}, "values": {"host_band_gap_eV": 5.06, "stable_charges": [1, 0, -1, -2], "further_charges_may_be_stable": true, "transition_levels": [{"charges": "+1/0", "above_valence_band_eV": 4.04, "below_conduction_band_eV": 1.02}, {"charges": "0/-1", "above_valence_band_eV": 4.44, "below_conduction_band_eV": 0.62}, {"charges": "-1/-2", "above_valence_band_eV": 4.85, "below_conduction_band_eV": 0.21}], "formation_energy_with_fermi_level_at_valence_band_top_eV": {"+1": -3.7, "0": 0.34, "-1": 4.78, "-2": 9.63}, "formation_energy_with_fermi_level_in_mid_gap_eV": -1.17, "growth_for_these_energies": {"favours_the_defect": "most", "chemical_potentials_from_elements_at_0_K_eV": {"W": 0.0, "Ta": -3.3}, "in_equilibrium_with": ["elemental W", "solid Ba₆Y₂W₃O₁₈ (structure by analogy)", "solid Ba₃Y₂WO₉ (structure by analogy)"]}, "unpaired_electrons": {"+1": 0, "0": 1, "-1": 2, "-2": 3}, "capture_of_a_carrier": {"charge_before": 0, "captures": "hole", "zero_phonon_line_eV": 4.04, "relaxation_energy_eV": 0.95, "mean_phonon_energy_meV": 84, "huang_rhys_factor": null, "classical_barrier_to_nonradiative_capture_eV": null, "emission_peak_if_radiative_eV": 3.09, "emission_width_at_300_K_eV": 0.69}}, "ground_state": {"method": "r²SCAN", "program": "our DFT code", "energy_above_hull_meV_per_atom": 0, "magnetic_order": "none"}, "notes_on_the_results": {"notes": ["Aligned by the mean electrostatic potential, HSE06's valence-band top lies 0.73 eV below r²SCAN's, and its conduction-band bottom 0.28 eV above r²SCAN's, whose gap is 4.05 eV with the supercell's settings. These values leave out spin–orbit coupling, which narrows the ground state's gap by 0.07 eV. Unless it is said below, a deep level stays put while those edges move, so its depth changes by that edge's shift.", "The formation energies and levels are from single points in our DFT code with r²SCAN, at the same k-point, on the structures that VASP relaxed: the perfect cell's and the defect's at charges of +1, 0, −1, −2 and −3. The elements' energies are our DFT code's too, as the chemical potentials are. The structures, the spins, the orbitals that decide which states count and the relaxation that follows a capture are VASP's. So are r²SCAN's own gap and band edges above, and the energy by which the perfect crystal traps a carrier, which therefore compares only roughly with the energies here.", "At a charge of +1, it has 6 O at 1.93 Å, where Ta had 6 O at 2.00 Å. At a charge of 0, with one unpaired electron and 79% of the atoms' spin on one W, it has 6 O at 1.93 to 2.01 Å, where Ta had 6 O at 2.00 Å. At a charge of −1, with two unpaired electrons and 83% of the atoms' spin on one W, it has 6 O at 2.01 to 2.07 Å, where Ta had 6 O at 2.00 Å. At a charge of −2, with three unpaired electrons and 81% of the atoms' spin on one W, it has 6 O at 2.09 Å, where Ta had 6 O at 2.00 Å.", "At a charge of 0 the defect can capture a hole from the valence-band top, which frees 4.04 eV. The atoms then move, by 1.9 amu^½ Å in mass-weighted distance, and give 0.95 eV to phonons, so the emission peaks at 3.09 eV. Of that relaxation, 0.40 eV is the correction for the cell's size, mostly for the ions' polarisation beyond it. The motion and its forces are only those within the cell. By the forces that set off that motion, the phonons' mean energy is 84 meV. That makes the band 0.66 eV wide at half its height in the cold, and 0.69 eV at 300 K. The classical barrier to capture and the Huang–Rhys factor are too sensitive to the small forces that were left on the initial structure to be given. Any error in HSE06's gap passes into these energies. Stiff modes rule the phonons' mean energy, so a Huang–Rhys factor made from it would be a lower bound. This isn't the light of a transition within W's own d or f shells, which wasn't calculated. The hole is taken from its band's edge, though by this method it first traps itself in this crystal, by 0.49 eV, which would lower the zero-phonon line by as much. In our tests in GaN, this method's emission peaks were 0.15 to 0.9 eV too low.", "Where W has a partly filled d or f shell, its levels are less sure, since r²SCAN misplaces such a shell. At a charge of −3 a state with two unpaired electrons lay lowest in PBEsol, but had some of its charge in a band. So the one that was kept, with no unpaired electrons, may be an excited state, and that charge more stable than it seems. That near the conduction-band bottom, and at so high a charge, (−1/−2) may not lie in the gap at all, given the error of the correction for the cell's size.", "These numbers aren't settled, and are only for information. With the Fermi level at the valence-band top, the formation energy came out at 15.57 eV at a charge of −3.", "O₂ is taken as no richer than at 1000 K and 1 bar, and all else is at 0 K. With the Fermi level less than 3.70 eV above the valence-band top, or less than 0.28 eV below the conduction-band bottom, its energy is below zero, so it would form until it had pushed the Fermi level back.", "The level (−1/−2) lies inside r²SCAN's own conduction band, and would leave the gap if it moved with that edge to HSE06's. Each charge's spin was chosen at a k-point that splits degenerate levels, and in PBEsol unless another came close there, so a higher one may be the true one. Only the nearest neighbours are listed, so longer bonds may be left out. In such a compound of Ta, HSE06's gap may be too wide as well as too narrow, and the levels' depths err with it. The edges' error also passes into the formation energies of charged states, and of those with a shallow or localised carrier."]}, "run_times": {"this_property": ["Our DFT code, HSE06 single point with band energies (10 atoms, 4×4×4 k-mesh, bands at 2 k-points): 33 s on 16 vCPUs (Intel Xeon).", "Our DFT code, r²SCAN single point with band energies (10 atoms, 5×5×5 k-mesh, bands at 4 k-points): 14 s on 4 vCPUs (Intel Xeon).", "Our DFT code, r²SCAN DFPT Γ-point phonons, permittivity and Born charges with their ground state (10 atoms, 4×4×4 k-mesh, further k-points of its own for the field's response): 20 s on 16 vCPUs (AMD EPYC).", "pydefect, finite-size charge corrections, 23 runs: 2 to 3 s each on 4 vCPUs (AMD EPYC), summing to 50 s.", "Our DFT code, r²SCAN single point, 6 runs (60 atoms, 1 k-point): from 21 s to 2.4 min (spin-polarised, charged cell) on 4 vCPUs (Intel Xeon), summing to 8.0 min.", "Its runs, timed or not, include those on the perfect crystal, and any on an element, but not those behind its hull of competing phases."]}}